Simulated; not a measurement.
{"conductor": "Ta (bcc)", "boundary": "Σ49 (853)[-111] symmetric tilt boundary", "disorientation_deg": 43.6, "series": ["The resistance of grain boundaries in Ta (bcc): symmetric tilt about [-111]", "The resistance of the Σ49 (853)[-111] symmetric tilt boundary in cubic conductors"], "method": "Landauer transmission at zero bias between two semi-infinite perfect crystals, from plane-wave PAW DFT in our DFT code, in r²SCAN, PBEsol, LAK (the meta-GGA of Lebeda, Aschebrock and Kümmel) and PBEsol+SOC (with spin–orbit coupling), all on one structure. The junction's potential comes from a slab of 172 atoms, with about 15 Å or more of each crystal, k-points that span 38 Å or more, a Gaussian smearing of 0.1 eV and no search for lower electronic states. Each crystal's potential comes from a bulk run of its own. The plane waves fade out smoothly around 330 eV in r²SCAN, 300 eV in PBEsol, 570 eV in LAK and 300 eV in PBEsol+SOC. The conductance per area, G, is averaged over the electrons' energies at 300 K, with the atoms at rest, and is summed over 325 inequivalent k-points in r²SCAN, which the program refined. With G₁ and G₂ the perfect crystals' ballistic conductances, the specific resistance is 1/G − (1/G₁ + 1/G₂)/2, a formula that takes the arriving electrons' directions to be randomised. 1 fΩ m² is 10⁻¹⁵ Ω m². In r²SCAN, PBEsol, LAK and PBEsol+SOC we left out the program's second self-consistent run, at 300 K and on refined k-points.", "structure_found_by": "The clean boundary is flat, ordered and at 0 K. 1,333 trials on interatomic potentials, ranked by the learned potential PET-MAD, proposed its forms. r²SCAN relaxed the best in a periodic bicrystal, whose boundaries are about 15 Å apart, and this is the lowest that ended soundly, or the simplest that ties with it. It was then set between two perfect crystals at r²SCAN's lattice, which were held at the offset of that bicrystal's grains, and r²SCAN relaxed the 27 Å between them again, in a slab with about 7 Å or more of each.", "tests": "On 15 ordered grain boundaries in 11 conductors, 25 Å of each crystal in the slab changed the resistance by at most 0.5%. Relaxing a region about 10 Å thicker around each of those boundaries changed its resistance by at most 2%. As a second code, SIESTA with TBtrans repeated 200 of our smaller ordered boundaries in PBEsol, on the same structures and by the same formula. Of those, 95 had a guest, and 183 were drawn at random. It gave no result on 2 more. Our DFT code's whole resistance differed from SIESTA's by a median 1.3%, and by at most 20%.", "lab_check": "This method missed its lab check. As a share of what measured polycrystals show for each boundary crossed, which is itself uncertain by up to twofold, the median resistance of clean coincidence boundaries was about 90% in Al, 20% in Cu and 20% in Ni. Against less certain measurements it was about 50% in Au and 80% in Mo. Aluminium's coherent twin resisted 9 times as much as in its one measurement, in each of two programs. Earlier studies by this method missed too, as real boundaries in bulk metals resisted more than the calculated ones.", "results": {"r²SCAN": {"specific_resistance_fOhm_m2": 0.773, "conductance_per_fOhm_m2": 0.7392, "perfect_crystal's_ballistic_conductance_per_fOhm_m2": 1.72, "percent_of_channels_reflected": 57.1, "program's_estimate_of_the_k_sum's_error_in_the_conductance_percent": 1.0}, "PBEsol": {"specific_resistance_fOhm_m2": 0.722, "conductance_per_fOhm_m2": 0.7775, "perfect_crystal's_ballistic_conductance_per_fOhm_m2": 1.77, "percent_of_channels_reflected": 56.1, "program's_estimate_of_the_k_sum's_error_in_the_conductance_percent": 0.9}, "LAK": {"specific_resistance_fOhm_m2": 0.834, "conductance_per_fOhm_m2": 0.693, "perfect_crystal's_ballistic_conductance_per_fOhm_m2": 1.64, "percent_of_channels_reflected": 57.8, "program's_estimate_of_the_k_sum's_error_in_the_conductance_percent": 0.8}, "PBEsol+SOC": {"specific_resistance_fOhm_m2": 0.731, "conductance_per_fOhm_m2": 0.7704, "perfect_crystal's_ballistic_conductance_per_fOhm_m2": 1.76, "percent_of_channels_reflected": 56.3, "program's_estimate_of_the_k_sum's_error_in_the_conductance_percent": 1.0}}, "range_across_methods_as_percent_of_their_mean": 14.6, "resistivity_that_one_such_boundary_across_a_line_every_10_nm_would_add_uOhm_cm": {"r²SCAN": 7.73, "PBEsol": 7.22, "LAK": 8.34, "PBEsol+SOC": 7.31}, "copper_calculated_likewise": {"boundary": "Σ5 (210)[001] symmetric tilt boundary", "specific_resistance_fOhm_m2": {"r²SCAN": 0.142, "PBEsol": 0.14, "LAK": 0.146}, "this_boundary's_over_that": {"r²SCAN": 5.4, "PBEsol": 5.2, "LAK": 5.7}}, "the_boundary": {"about": "In r²SCAN, for the clean boundary in the periodic bicrystal. A bond joins atoms within 3.99 Å. An atom is disturbed if its neighbours lie, as a root mean square, over a tenth of the shortest bond from their places in either grain.", "lattice_constants_A": [3.305, 3.305, 3.305], "energy_J_m2": 1.102, "excess_volume_A3_per_A2": 0.06, "repeat's_area_A2": 54.1, "the_boundary's_plane_is": "a glide plane", "disturbed_atoms_per_nm2": 29.6, "net_bonds_missing_per_nm2": 0.0, "shortest_distances_A": {"bicrystal": {"Ta–Ta": 2.61}, "bulk": {"Ta–Ta": 2.86}}}, "its_electrons": {"method": "r²SCAN", "percent_reflected_at_0.15_eV_below_the_Fermi_level_at_it_and_0.15_eV_above": [57, 57, 57], "least_and_most_Bader_charge_e": {"between_the_crystals": {"Ta": [-0.19, 0.11]}, "in_the_lower_crystal": {"Ta": -0.01}}}, "structure": {"repeat_in_the_plane_A": [[2.8621, 0.0, 0.0], [0.954, 18.8886, 0.0]], "lower_crystal": {"fills_the_heights_below_A": 1.701, "vectors_A": [[2.8621, 0.0, 0.0], [0.954, 18.8886, 0.0], [-0.954, 7.1314, 0.3338]], "atoms_A": [["Ta", 1.908, 10.601, 7.543]]}, "atoms_between_A": [["Ta", 0.949, 2.708, 1.87], ["Ta", 2.863, 9.83, 2.198], ["Ta", 1.898, 16.965, 2.52], ["Ta", 2.865, 5.214, 2.885], ["Ta", 1.911, 12.332, 3.214], ["Ta", 2.866, 0.593, 3.533], ["Ta", 1.909, 7.719, 3.879], ["Ta", 0.946, 14.841, 4.203], ["Ta", 1.899, 3.098, 4.549], ["Ta", 0.958, 10.209, 4.883], ["Ta", 2.851, 17.357, 5.177], ["Ta", 0.944, 5.605, 5.561], ["Ta", 2.851, 12.702, 5.883], ["Ta", 0.956, 0.974, 6.196], ["Ta", 2.864, 8.116, 6.562], ["Ta", 1.889, 15.234, 6.841], ["Ta", 2.851, 3.475, 7.224], ["Ta", 1.923, 10.585, 7.591], ["Ta", 0.96, 17.762, 7.846], ["Ta", 1.883, 5.999, 8.229], ["Ta", 0.926, 13.067, 8.527], ["Ta", 1.921, 1.349, 8.898], ["Ta", 0.941, 8.517, 9.269], ["Ta", 2.849, 15.638, 9.453], ["Ta", 0.896, 3.833, 9.864], ["Ta", 2.894, 10.955, 10.351], ["Ta", 1.934, 18.167, 10.533], ["Ta", 2.795, 6.375, 10.86], ["Ta", 1.846, 13.46, 11.079], ["Ta", 2.887, 1.692, 11.663], ["Ta", 1.896, 8.895, 11.951], ["Ta", 1.003, 16.039, 12.053], ["Ta", 1.774, 4.152, 12.425], ["Ta", 2.924, 18.502, 13.274], ["Ta", 1.07, 11.314, 13.281], ["Ta", 0.937, 6.736, 13.478], ["Ta", 2.869, 13.811, 13.528], ["Ta", 0.977, 1.977, 14.566], ["Ta", 2.029, 16.32, 14.669], ["Ta", 2.065, 9.118, 14.812], ["Ta", 2.422, 4.468, 14.935], ["Ta", 1.468, 13.912, 15.907], ["Ta", 1.111, 18.562, 16.03], ["Ta", 2.983, 6.876, 16.173], ["Ta", 2.885, 11.421, 16.276], ["Ta", 0.961, 4.367, 17.314], ["Ta", 2.845, 16.18, 17.364], ["Ta", 2.024, 1.87, 17.561], ["Ta", 1.016, 9.058, 17.568], ["Ta", 0.819, 13.596, 18.416], ["Ta", 1.957, 6.595, 18.788], ["Ta", 0.942, 18.339, 18.891], ["Ta", 1.933, 11.136, 19.178], ["Ta", 2.8, 4.016, 19.763], ["Ta", 1.841, 15.819, 19.982], ["Ta", 2.888, 8.723, 20.308], ["Ta", 0.986, 1.51, 20.491], ["Ta", 2.804, 13.277, 20.977], ["Ta", 0.941, 6.194, 21.389], ["Ta", 2.849, 17.961, 21.572], ["Ta", 0.967, 10.793, 21.944], ["Ta", 1.88, 3.622, 22.315], ["Ta", 0.929, 15.443, 22.613], ["Ta", 1.914, 8.318, 22.996], ["Ta", 2.877, 1.141, 23.251], ["Ta", 1.897, 12.919, 23.617], ["Ta", 2.843, 5.789, 24.0], ["Ta", 1.91, 17.56, 24.28], ["Ta", 2.864, 10.418, 24.646], ["Ta", 0.943, 3.258, 24.958], ["Ta", 2.852, 15.049, 25.281], ["Ta", 0.943, 7.913, 25.664], ["Ta", 1.912, 0.765, 25.959], ["Ta", 0.945, 12.542, 26.292], ["Ta", 1.9, 5.397, 26.638], ["Ta", 0.955, 17.164, 26.962], ["Ta", 1.912, 10.037, 27.308], ["Ta", 2.865, 2.888, 27.627], ["Ta", 1.911, 14.659, 27.956], ["Ta", 2.852, 7.52, 28.321], ["Ta", 0.954, 0.386, 28.644], ["Ta", 2.857, 12.152, 28.972]], "upper_crystal": {"fills_the_heights_above_A": 29.14, "vectors_A": [[-2.8621, 0.0, 0.0], [-0.954, -18.8886, 0.0], [0.954, -7.1314, 0.3338]], "atoms_A": [["Ta", 1.908, 8.288, 22.964]]}}, "run_times": ["r²SCAN relaxation between two leads, in our DFT code (124 atoms): 28 s on one H100.", "r²SCAN transmission in our DFT code (172 atoms): 180 s on one H100.", "PBEsol transmission in our DFT code (172 atoms): 176 s on one H100.", "LAK transmission in our DFT code (172 atoms): 204 s on one H100.", "PBEsol+SOC transmission in our DFT code (172 atoms): 998 s on one H100."]}